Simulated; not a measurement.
{"formula": "CeBr3", "space_group": "P6_3/m", "property": "orbital make-up of the electronic states", "method": {"name": "r²SCAN+U (U = 1 eV on Ce), with Löwdin's projections of the states", "program": "dft", "known_error": "We haven't tested it with a U on an f shell, and without a U another choice of orbitals often changes a share by 10 to 60% of itself, and typically moves a centre by 0.1 eV, or by 0.3 for an early metal's d and 0.7 for a metal's p."}, "notes": ["The DFT code projects the states on free atoms' orbitals, made orthogonal by Löwdin's method, and our own script averages over energy, so counts and shares are approximate.", "A shell's centre is the mean energy of the middle 80% of its filled states, over all its element's atoms, and its marks are the means around their 10% and 90% points. Its count includes its share of the bonds, so a formally empty shell has one too.", "Energies are from the valence-band top, and states are counted down to −12 eV, or −17 for Ce 5d and Br 4p. A shell may have gaps between its marks, so its centre is a mean and needn't be a level. Weight in a distant band can pull a mark far out, and the centre too.", "The U lowers the filled states of the shell that it acts on and raises the empty ones, so these figures depend on its size.", "The shares of the highest filled and the lowest empty state are means over any states that are degenerate with them. Those within 0.3 eV can differ, since a flatter band nearby can outweigh that state.", "Most metals' empty p shells aren't projected on, so their neighbours' counts and shares take in part of that weight.", "The d shell of Ce is wide enough to take in part of the neighbours' states, so its weight in the filled states can be too high.", "These states are calculated without spin–orbit coupling, which would split Br 4p and Ce 4f.", "The remaining notes are on the crystal's structure and ground state.", "In our tests on UO₂, CeO₂ and CeF₃, the gap in r²SCAN+U was about 1 to 3 eV too narrow (against the measured gaps in Chen and Kaltsoyannis, J. Phys. Chem. C 126, 11426, 2022; Lukens et al., Chemical Science, 2023; and Itoh et al., Journal of Luminescence, 2009).", "r²SCAN+U can choose the wrong magnetic order, or give one to a crystal that really has none."], "caution": "The crystal's structure or ground state is in some doubt; see the notes after the results.", "values": {"filled_shells": {"Ce 5d": {"electrons_per_atom": 1.6, "centre_eV": null, "lower_mark_eV": null, "upper_mark_eV": -1.4}, "Ce 4f": {"electrons_per_atom": 1.2, "centre_eV": -0.17, "lower_mark_eV": -1.6, "upper_mark_eV": 0.0}, "Br 4p": {"electrons_per_atom": 5.3, "centre_eV": -2.15, "lower_mark_eV": -3.5, "upper_mark_eV": -0.9}}, "shares_within_0.3_eV_of_the_valence_band_top_percent": {"Ce 4f": 97, "Br 4p": 3}, "shares_within_0.3_eV_of_the_conduction_band_bottom_percent": {"Ce 4f": 98, "Br 4p": 1, "Ce 5d": 1}, "shares_of_the_highest_filled_state_percent": {"Ce 4f": 91, "Br 4p": 8}, "shares_of_the_lowest_empty_state_percent": {"Ce 4f": 99}, "other_spins_edge_below_the_valence_band_top_eV": 0.59, "other_spins_edge_above_the_conduction_band_bottom_eV": 0.89, "top_and_bottom_have_opposite_spins": false}, "structure": {"cell": {"a": 8.084, "c": 4.43}, "sites": [["Ce", "2c", "1/3", "2/3", 0.25], ["Br", "6h", 0.389, 0.0885, 0.25]], "relaxed_in": "r²SCAN+U (U = 1 eV on Ce)", "starting_structure": "a calculated one from the Materials Project"}, "ground_state": {"method": "r²SCAN+U", "program": "dft", "energy_above_hull_meV_per_atom": 0, "magnetic_order": "ferromagnetic", "kind_of_order_is_decided_in_this_method": false}, "notes_on_the_results": {"notes": ["Part of Ce 5d lies far down, among the s bands, which pull its lower mark down to −13.0 eV, and can pull its centre too, which comes out at −3.58 eV, so neither is given as a value.", "The remaining notes are on the crystal's structure and ground state.", "The magnetic order is undecided, since the lowest states are too close to rank with confidence.", "The gap depends on the order: in r²SCAN+U and on the same k-points, another state, with opposed spins and no net moment, has a gap that is 0.09 eV wider.", "The electrons with a U may settle in several states, and this is the lowest that a search found in this cell."]}, "run_times": {"this_property": ["r²SCAN+U single point with density of states (8 atoms, 96 k-points, 832-point k-mesh for the density of states, spin-polarised): 29 s on 16 vCPUs (AMD EPYC)."]}}